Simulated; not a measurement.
{"material": "amorphous B₆₃Si₂₀Mg₁₇ oxide", "nominal_atomic_percent": {"B": 25.05, "Mg": 6.76, "O": 60.24, "Si": 7.95}, "how_its_cells_were_made": "The learned potential PET-MAD-S 1.6 cooled 6 melts of about 101 atoms (starting temperature 2900 to 4400 K) at 80 to 120 K/ps, with its pressure corrected to DFT's, to 45% of their starting temperature, and then to 300 K in a few ps. VASP, in r²SCAN+rVV10 without spin, then relaxed each glass's atoms and volume at 0 K. Springs kept the hot anions from pairing. So fast a quench leaves more disorder than a real glass has, and the composition may really crystallise or unmix.", "cell": "Number 2 of 6. One cell's values scatter about the glass's.", "atoms_in_the_cell": {"B": 24, "Mg": 7, "O": 59, "Si": 8}, "structure": {"method": "A learned potential's quench, last relaxed in r²SCAN+rVV10 by our DFT code.", "cubic_cell_side_angstrom": 10.678, "positions_angstrom": {"B": [[10.31, 4.35, 7.69], [2.5, 3.08, 3.0], [6.59, 4.22, 2.38], [8.84, 3.04, 8.88], [5.05, 7.92, 0.21], [4.38, 0.4, 10.03], [2.97, 4.99, 10.23], [7.2, 8.95, 0.66], [2.94, 5.52, 2.25], [4.45, 0.75, 5.62], [9.31, 6.27, 3.06], [7.5, 2.03, 2.1], [4.98, 0.33, 7.69], [6.27, 5.9, 6.78], [6.84, 1.68, 8.37], [5.24, 6.2, 2.07], [6.82, 0.27, 10.24], [0.61, 9.87, 8.22], [1.82, 5.51, 8.06], [2.07, 7.27, 3.81], [10.62, 10.47, 5.86], [2.44, 2.95, 9.14], [9.25, 8.17, 1.6], [2.49, 7.07, 6.22]], "Mg": [[4.7, 5.33, 4.96], [9.65, 3.31, 2.6], [9.54, 10.64, 1.37], [10.12, 5.38, 0.22], [4.05, 7.45, 8.16], [2.31, 7.56, 0.6], [8.64, 4.76, 5.23]], "O": [[0.74, 4.75, 8.42], [3.79, 3.77, 5.47], [6.79, 5.34, 5.65], [2.82, 5.72, 9.0], [0.06, 0.79, 4.96], [7.52, 2.82, 8.38], [8.86, 5.04, 3.22], [1.41, 2.38, 3.49], [3.23, 1.25, 5.94], [4.0, 7.86, 10.08], [9.95, 9.33, 5.44], [5.63, 1.56, 7.77], [2.83, 6.81, 4.85], [5.22, 1.24, 4.62], [7.62, 10.27, 0.49], [4.99, 6.37, 6.78], [6.4, 5.48, 1.87], [4.28, 5.65, 2.88], [5.01, 7.4, 1.49], [0.01, 3.61, 0.88], [2.99, 3.65, 10.21], [8.79, 4.51, 9.5], [3.7, 2.42, 2.76], [1.87, 9.35, 1.02], [9.69, 6.77, 1.81], [7.48, 3.4, 1.73], [6.98, 6.03, 7.99], [3.23, 0.71, 0.01], [4.37, 10.47, 8.78], [4.93, 10.43, 6.46], [0.68, 6.88, 10.28], [9.47, 7.05, 4.21], [7.35, 0.55, 9.04], [5.9, 3.71, 3.47], [8.95, 6.98, 9.4], [2.75, 8.13, 6.92], [1.45, 10.27, 9.2], [6.18, 8.61, 10.5], [3.08, 2.96, 7.96], [1.3, 2.97, 6.08], [8.75, 1.53, 2.19], [9.34, 2.14, 9.89], [0.53, 0.91, 0.63], [10.49, 8.77, 8.43], [9.79, 3.13, 7.76], [0.49, 10.62, 7.09], [9.82, 3.22, 4.61], [1.15, 8.25, 4.05], [6.31, 1.45, 2.4], [9.46, 5.38, 7.16], [3.07, 5.67, 0.73], [9.69, 9.11, 2.69], [5.57, 0.68, 10.63], [9.79, 8.8, 0.38], [1.26, 2.35, 9.38], [2.17, 6.75, 2.55], [2.26, 4.37, 2.68], [1.88, 5.93, 6.79], [7.81, 8.14, 1.52]], "Si": [[0.12, 2.34, 10.54], [0.47, 2.36, 4.85], [10.24, 7.91, 9.76], [5.19, 2.2, 3.34], [10.24, 8.5, 4.11], [1.8, 10.59, 0.07], [8.46, 5.74, 8.47], [2.9, 2.81, 6.34]]}}, "density": {"method": "The volume that VASP's r²SCAN+rVV10 gave after the learned potential's quench.", "known_error": "It was 4% from the measured density (root mean square) in 45 oxide glasses and dense films.", "g_per_cm3": 2.18}, "thermal_conductivity": {"method": "Calculated by the harmonic theory of Allen and Feldman, in r²SCAN+rVV10 without spin, by our plane-wave PAW DFT code. That relaxed the cell's atoms again at its volume, to 0.003 eV/Å, and found its force constants by perturbation theory, at 500 eV and Γ. They were interpolated to 4×4×4 wavevectors, with the long-ranged forces of the Born charges. A mode's diffusivity sums its couplings to the others by the heat flux, and we gave that sum's delta function a Gaussian's standard deviation of 1.8 meV, which is four spacings of the lower half of the modes. The modes have Bose–Einstein statistics, and the structure is frozen at every temperature. Anharmonicity, the long free paths of sound waves, any electrons' heat and a film's interfaces are left out.", "known_error": "It usually reads low, and it failed its check on films. For about 55 bulk oxide glasses at room temperature, it gave a median 0.8 of the measured value, and 0.65 to 1.1 for eight in ten. About a quarter of those were measured as diffusivities, which we multiplied by our own heat capacities. For 19 oxide and nitride films the median was 0.8 too, but that range was 0.5 to 1.6, and it predicted the changes between one laboratory's films no better than assuming none. In–Zn and In–Ga–Zn oxides read 0.45 to 0.75, and no oxide of Hf or Zr could be checked. Other temperatures are nearly unchecked, and the cold values can be much lower still, as Si₃N₄'s was at 100 K.", "cautions": ["Some of these results are doubtful; see the notes after them."], "at_300_k_w_per_m_k": 0.715, "along_x_y_and_z_at_300_k_w_per_m_k": [0.76, 0.633, 0.752], "by_temperature_w_per_m_k": {"100 K": 0.353, "150 K": 0.483, "200 K": 0.58, "250 K": 0.656, "300 K": 0.715, "400 K": 0.803, "500 K": 0.864, "600 K": 0.906}, "notes_on_the_results": {"cautions": ["In this cell, some interpolated modes away from Γ are imaginary, and are left out."]}}, "dielectric_response": {"method": "Perturbation theory in r²SCAN+rVV10 by our DFT code, on a shifted 2×2×2 mesh, with the ions' part from the harmonic modes at Γ. One soft mode can dominate that part in a cell.", "known_error": "These weren't themselves checked against measurements. In 356 oxide cells both constants were a median 2% above those of a method in VASP, whose static constant erred by about 25% against measured oxides. That one was 1.6 to 1.8 times too high for five of nine films with much La or Zr, and only 0.4 to 0.6 of the four highest measured constants, those of Nb₂O₅, SrTa₂O₆, LaLuO₃ and a bismuth borate.", "electronic_dielectric_constant": 2.27, "static_dielectric_constant": 5.06, "mean_born_charges_e": {"B": 2.21, "Mg": 2.05, "O": -1.57, "Si": 3.14}}, "run_times": ["r²SCAN+rVV10 relaxation, perturbation theory with a field and Allen–Feldman sums in our DFT code (98 atoms): 371 s on 16 vCPUs (AMD EPYC)."]}